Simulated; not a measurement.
{"formula": "Sc3SnSe2", "space_group": "Immm", "property": "Mössbauer parameters", "of": {"nucleus": "119Sn"}, "method": {"name": "r²SCAN", "program": "dft", "known_error": "In our tests its isomer shifts missed 27 measured ones by 0.12 mm/s on average, and its splittings were typically a quarter off, and too large for tin(II)."}, "notes": ["The parameters are for atoms at rest. Velocities are for the γ ray of 23.87 keV. The splitting has the sign of eQVzz, for the excited level's tabulated quadrupole moment Q of −132 mb (Stone, IAEA, INDC(NDS)-0833, 2021).", "The isomer shift is against CaSnO₃ or SnO₂, from the density at the nucleus by a straight line that is fitted to the measured shifts of 27 sites. How well it ranks similar crystals hasn't been tested.", "Spin–orbit coupling is left out, which can move the gradients at and beside Sn. In our tests it moved some heavy elements' by next to nothing, and Bi's in Bi₂Se₃ by over half."], "values": {"sites": {"Sn": {"isomer_shift_mm_per_s": 1.91, "quadrupole_splitting_mm_per_s": -0.23, "Vzz_1e21_V_per_m2": 2.56, "asymmetry": 0.7, "Vzz_axis": "along a"}}}, "structure": {"cell": {"a": 3.948, "b": 5.632, "c": 11.959}, "sites": [["Sc", "2a", 0, 0, 0], ["Sc", "4i", 0, 0, 0.3279], ["Sn", "2d", 0.5, 0, 0.5], ["Se", "4j", 0.5, 0, 0.1653]], "relaxed_in": "r²SCAN", "starting_structure": "a calculated one from the Alexandria database"}, "ground_state": {"method": "r²SCAN", "program": "dft", "energy_above_hull_meV_per_atom": 51, "magnetic_order": "none"}, "notes_on_the_results": {"notes": ["At Sn, a coarser mesh of k-points changes the quadrupole splitting by 0.01 mm/s.", "By Löwdin's projections, Sn's valence shell holds 1.45 s and 3.50 p electrons, of which the p orbital along the axis of Vzz holds 1.13 electrons, and the two across it 1.18 each on average. These counts move charge from anions to cations, so they compare only between sites with like neighbours, and to about 0.03 electron. In our tests an imbalance of under 0.2 electron followed the gradient poorly. In a few test crystals an s electron was worth about +3.6 mm/s of shift, and a p electron −0.4."]}, "run_times": {"this_property": ["r²SCAN single point with electric field gradients, 2 runs (6 atoms): 11 s (1,536 k-points) and 15 s (3,000 k-points) on 16 vCPUs (AMD EPYC).", "r²SCAN single point (6 atoms, 648 k-points): 22 s on 4 vCPUs (AMD EPYC).", "Together these used 8.4 vCPU-minutes."]}}